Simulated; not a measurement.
{"formula": "CaP4O11", "space_group": "Cmce", "property": "point defect", "of": {"defect": "Cl on O's site", "site": ["O", "8f", 0, 0.1339, 0.3969]}, "method": {"name": "r²SCAN supercell at one k-point, searched from several starting structures in PBEsol, corrected for its size, and set against HSE06's band edges", "program": "VASP 6.6.1, with our DFT code for the band edges and the permittivity, and pydefect 0.10.1 for the correction"}, "notes": ["The remaining notes are on the crystal's structure and ground state.", "The gap in r²SCAN is typically 20 to 30% too narrow, by our tests."], "caution": "Some of these results are doubtful; see the notes after them.", "values": {"host_band_gap_eV": 7.4, "stable_charges": [1, -1], "transition_levels": [{"charges": "+1/-1", "above_valence_band_eV": 4.09, "below_conduction_band_eV": 3.31}], "formation_energy_with_fermi_level_at_valence_band_top_eV": {"+1": -2.25, "0": 1.99, "-1": 5.93}, "formation_energy_with_fermi_level_in_mid_gap_eV": 1.46, "growth_for_these_energies": {"favours_the_defect": "most", "chemical_potentials_from_elements_at_0_K_eV": {"Cl": -1.2, "O": -3.04}, "in_equilibrium_with": ["Cl₂ gas at 1000 K and 1 bar", "elemental P", "solid CaP₂O₆"]}, "capture_of_a_carrier": {"charge_before": -1, "captures": "hole", "zero_phonon_line_eV": 3.94, "relaxation_energy_eV": 1.83, "mean_phonon_energy_meV": 60, "huang_rhys_factor": null, "classical_barrier_to_nonradiative_capture_eV": 0.6, "emission_peak_if_radiative_eV": 2.1, "emission_width_at_300_K_eV": 0.86}}, "structure": {"cell": {"a": 12.715, "b": 12.182, "c": 12.708}, "sites": [["Ca", "8f", 0, 0.2335, 0.0281], ["P", "8d", 0.1792, 0, 0], ["P", "8f", 0, 0.094, 0.2876], ["P", "16g", 0.1736, 0.0619, 0.6622], ["O", "8e", 0.25, 0.3905, 0.25], ["O", "8f", 0, 0.1339, 0.3969], ["O", "8f", 0, 0.1667, 0.1958], ["O", "16g", 0.0979, 0.0096, 0.2697], ["O", "16g", 0.1251, 0.1047, 0.9788], ["O", "16g", 0.1266, 0.1502, 0.601], ["O", "16g", 0.2386, 0.0238, 0.403]], "relaxed_in": "r²SCAN", "starting_structure": "a calculated one from the Materials Project"}, "ground_state": {"method": "r²SCAN", "program": "our DFT code", "energy_above_hull_meV_per_atom": 0, "magnetic_order": "none"}, "notes_on_the_results": {"notes": ["Charges from +1 to −1 were calculated, in a supercell of 128 atoms whose images lie 12.2 Å apart. There, at one mean-value k-point, away from Γ, VASP relaxed 13 defect structures with PBEsol, and then, with r²SCAN, the best at each charge that the defect held. A relaxation stops, often at its first step in the second functional, once it is predicted to gain under 4 meV more in the first or 8 meV in the second, and that gain is counted. One that runs out of steps may have up to 50 meV left. The size correction (after Kumagai and Oba) uses a static permittivity of 3.9 to 5.7 by axis. Of three sites it is on the one that is lowest at a charge of +1, by 0.01 and 1.42 eV in PBEsol. Its other charges were started only there, and on another site its levels may differ. Of the seven sites that O has, only three were calculated.", "Aligned by the mean electrostatic potential, HSE06's valence-band top lies 0.85 eV below r²SCAN's, and its conduction-band bottom 0.32 eV above r²SCAN's, whose gap is 6.23 eV with the supercell's settings. Unless it is said below, a deep level stays put while those edges move, so its depth changes by that edge's shift.", "The level (+1/−1) takes more than one electron at once (negative U), and there the charge 0 lies 0.15 eV higher.", "At a charge of +1, it has 1 P at 2.01 Å and 1 Ca at 2.92 Å, where O had 1 P at 1.47 Å and 1 Ca at 2.32 Å, and lies 1.4 Å off the site, and one O atom has moved 1.0 Å off its site. At a charge of −1, it has 1 P at 2.44 Å, 1 Ca at 2.69 Å and 3 O at 2.92 to 2.96 Å, where O had 1 P at 1.47 Å, 1 Ca at 2.32 Å and 1 O at 2.54 Å, and lies 2.1 Å off the site.", "At a charge of −1 the defect can capture a hole from the valence-band top, which frees 3.94 eV. The atoms then move, by 7.7 amu^½ Å in mass-weighted distance, and give 1.83 eV to phonons, so the emission peaks at 2.10 eV. Of that relaxation, 0.36 eV is the correction for the cell's size, mostly for the ions' polarisation beyond it. The motion and its forces are only those within the cell. By the forces that set off that motion, the phonons' mean energy is 60 meV, and so the Huang–Rhys factor is 30. That makes the band 0.78 eV wide at half its height in the cold, and 0.86 eV at 300 K. The two states' parabolas cross 0.60 eV up, which is the classical barrier to capture without light. Any error in HSE06's gap passes into these energies. This capture is at the level (0/−1), 3.94 eV above the valence-band top and 3.47 eV below the conduction-band bottom. That isn't among the levels above, since the state at a charge of 0 misses being stable by 0.15 eV where it comes nearest. In that state, with one unpaired electron and 71% of the atoms' spin on one P and one Cl, it has 1 P at 2.28 Å and 1 Ca at 2.76 Å, where O had 1 P at 1.47 Å and 1 Ca at 2.32 Å, and lies 1.7 Å off the site, and 2 O atoms have moved 0.7 to 0.9 Å off their sites. Stiff modes rule the phonons' mean energy, and far softer ones the atoms' motion, so that Huang–Rhys factor can't be trusted. The hole is taken from its band's edge, though by this method it first traps itself in this crystal, by 1.38 eV, which would lower the zero-phonon line by as much. In our tests in GaN, this method's emission peaks were 0.15 to 0.9 eV too low.", "At a charge of −1 at least one starting structure didn't settle, or rearranged the whole cell, and is left out.", "Cl₂ and O₂ are taken as no richer than at 1000 K and 1 bar, and all else is at 0 K. With the Fermi level less than 2.25 eV above the valence-band top, or less than 1.47 eV below the conduction-band bottom, its energy is below zero, so it would form until it had pushed the Fermi level back. The supercell's shape and volume were held, and the strain around this Cl reaches its images, so the formation energies may be too high or too low.", "At a charge of −1 it has moved so far that it is really an interstitial beside a vacancy. Only the nearest neighbours are listed, so longer bonds may be left out. HSE06 often makes so wide a gap too narrow, by a few tenths of an eV or, in the widest, by over 2 eV, so levels may lie further from one edge or both than is given, and one just inside the true gap may be missed. The edges' error also passes into the formation energies of charged states, and of those with a shallow or localised carrier."], "on_the_method": {"known_error": "Twenty donors' levels were 0.15 eV from measured ones on average, but the seven deeper than 0.1 eV were 0.4 off and the worst 1.4; formation energies were 0.5 eV off for Schottky and Frenkel pairs, nearly all in halides, and a like calculation of neutral oxygen vacancies was 0.8 eV off."}}, "run_times": {"this_property": ["Our DFT code, r²SCAN single point (64 atoms, 16 k-points): 17 s on 16 vCPUs (Intel Xeon).", "Our DFT code, HSE06 single point with band energies (64 atoms, 8 k-points, bands at 1 k-point): 4.5 min on 32 vCPUs (Intel Xeon).", "Our DFT code, r²SCAN single point with band energies (64 atoms, 32 k-points, bands at 4 k-points): 11 s on 16 vCPUs (AMD EPYC).", "Our DFT code, r²SCAN DFPT Γ-point phonons, permittivity and Born charges with their ground state (64 atoms, 16 k-points, further k-points of its own for the field's response): 9.6 min on 16 vCPUs (Intel Xeon).", "pydefect, finite-size charge corrections, 14 runs: 2 to 3 s each on 4 vCPUs (AMD EPYC), summing to 32 s.", "Its runs, timed or not, include those on the perfect crystal, and any on an element, but not those behind its hull of competing phases."]}}